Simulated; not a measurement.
{"formula": "Sr6P2NSe", "space_group": "P2_1/c", "property": "band gap", "method": {"name": "HSE06, without phonons or spin–orbit coupling", "program": "dft", "known_error": "In our tests HSE06 left no gap in two magnets that are measured to have one of about 1 eV or more."}, "notes": ["The calculation keeps the crystal's symmetry, so it could miss a gap that needs orbitals or charges to order, or atoms to pair."], "caution": "The crystal's structure or ground state is in some doubt; see the notes after the results.", "structure": {"cell": {"a": 7.084, "b": 7.932, "c": 12.562, "beta": 124.42}, "sites": [["Sr", "4e", 0.0912, 0.209, 0.4304], ["Sr", "4e", 0.2298, 0.669, 0.4324], ["Sr", "4e", 0.3666, 0.053, 0.2293], ["P", "4e", 0.2068, 0.0956, 0.7483], ["N", "2a", 0, 0, 0], ["Se", "2d", 0.5, 0, 0.5]], "relaxed_in": "r²SCAN+rVV10", "starting_structure": "a calculated one from the Alexandria database"}, "values": {"band_gap_eV": 0.0}, "ground_state": {"method": "r²SCAN+rVV10", "program": "dft", "energy_above_hull_meV_per_atom": 94, "band_gap_eV": 0.0, "magnetic_order": "ferromagnetic", "kind_of_order_is_decided_in_this_method": false}, "notes_on_the_results": {"notes": ["The valence and conduction bands overlap, by at least 0.52 eV.", "Neither spin has a gap at the Fermi level in HSE06.", "The remaining notes are on the crystal's structure and ground state.", "The magnetic order is undecided, since a rougher run with opposed spins, which are slight within the atomic spheres, ended near or below parallel spins and wasn't followed up. DFT often gives a metal weak moments that the real one lacks, so this one's may not be real.", "The ground state's bands, in r²SCAN+rVV10, touch or overlap only slightly, and that functional can close a real gap."]}, "run_times": {"this_property": ["HSE06 single point with band energies (20 atoms, 36 k-points, bands at 7 k-points, spin-polarised): 2.1 min on 32 vCPUs (Intel Xeon)."]}}